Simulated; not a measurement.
{"formula": "CoInSn", "space_group": "F-43m", "property": "plasma frequency and Fermi velocity", "method": {"name": "r²SCAN", "program": "The DFT code and BoltzTraP2 26.3.1", "known_error": "In our tests on 28 metals, its plasma frequencies missed the measured ones by 13% in the median and were mostly too high, most of all in the magnets Fe and FeSn, at 1.7 and 2.6 times the measured."}, "notes": ["BoltzTraP2 interpolated the bands from 4641 irreducible k-points. The sums over the Fermi surface are at 300 K, without spin–orbit coupling, averaged over magnetic domains. The plasma frequency is Drude's, unscreened. All electrons are taken to have one mean free path λ, which isn't calculated. Correlations that make electrons heavier are left out.", "These are the figures of the magnetic order that is given, and can change much with that order.", "The remaining notes are on the crystal's structure and ground state.", "r²SCAN puts the magnetic metals Cr, Fe and Co too low in energy beside many of their compounds, so one that has been made can seem unstable, most of all where that element is among its competing phases. r²SCAN puts grey tin, the reference for Sn, about 0.1 eV per atom too far below white tin, the metal (against the real difference in Mehl et al., arXiv:2010.07168). So a metal's formation energy can be about 0.1 eV too high for each Sn atom, as our fit to measured intermetallics also finds, with a wide scatter. That changes its energy above the hull only where elemental Sn is a competing phase."], "caution": "The crystal's structure or ground state is in some doubt; see the notes after the results.", "structure": {"cell": {"a": 6.155}, "sites": [["Co", "4a", 0, 0, 0], ["In", "4c", 0.25, 0.25, 0.25], ["Sn", "4d", 0.75, 0.75, 0.75]], "relaxed_in": "r²SCAN", "starting_structure": "a calculated one from the Open Quantum Materials Database"}, "values": {"plasma_frequency_eV": 3.83, "rms_fermi_velocity_1e5_m_per_s": 3.96, "resistivity_times_mean_free_path_1e-16_ohm_m2": 14.3}, "ground_state": {"method": "r²SCAN", "program": "dft", "energy_above_hull_meV_per_atom": 82, "magnetic_order": "antiferromagnetic"}, "notes_on_the_results": {"notes": ["On their own k-mesh, these sums have 0.70 states per eV and atom at the Fermi level.", "The remaining notes are on the crystal's structure and ground state.", "Only some starts reach its moments, and DFT often gives such a metal moments that the real one lacks, so this one's may not be real."]}, "run_times": {"this_property": ["r²SCAN single point with band energies, 17 runs (12 atoms, 1,024 k-points, spin-polarised): from 37 s (bands at 46 k-points) to 3.2 min (bands at 530 k-points) on 16 vCPUs (Intel Xeon), summing to 37 min.", "BoltzTraP2, band interpolation and Boltzmann transport, 4 runs (12 atoms, 16 bands): from 7 s (46 irreducible k-points) to 23 s (1,590 irreducible k-points) on 4 vCPUs (AMD EPYC), summing to 46 s.", "BoltzTraP2, band interpolation and Boltzmann transport (12 atoms, 16 bands, 4,641 irreducible k-points): 99 s on 32 vCPUs (AMD EPYC).", "Together these used 11 vCPU-hours."]}}